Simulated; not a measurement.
{"formula": "CoNi5", "space_group": "Amm2", "property": "magnetocrystalline anisotropy and orbital moments", "method": {"name": "r²SCAN with spin–orbit coupling, in the projected form, by second variation, summed by tetrahedra", "program": "dft", "known_error": "On 20 ferromagnetic metals in our tests, given their measured structures and orders, it had the measured easy direction for 16 and the anisotropy constant within a factor of two for 10, but another order can reverse its sign. r²SCAN has no unique form for spins that can tilt. On 60 random magnets with small cells, in the DFT code but with smearing, older PAW data and coarser k-meshes, the spin–orbit part in its multicollinear form, which we trust less, differed from the projected form's by a median of 21%, and had the other sign for 6. In the projected form, second variation came within 10% of self-consistent runs for 56 of the 58 of those that had both."}, "notes": ["The anisotropy is for 0 K, and includes the dipolar energy. We haven't tested the orbital moments against measurements.", "An element's sites are numbered as they come in the structure.", "The remaining notes are on the crystal's structure and ground state.", "r²SCAN puts the magnetic metals Cr, Fe and Co too low in energy beside many of their compounds, so one that has been made can seem unstable, most of all where that element is among its competing phases.", "r²SCAN can give a metal moments that are too large, or that the real one lacks, and can choose the wrong order."], "caution": "Some of these results are doubtful; see the notes after them.", "structure": {"cell": {"a": 4.031, "b": 2.447, "c": 12.821}, "sites": [["Co", "2a", 0, 0, 0], ["Ni", "2a", 0, 0, 0.3334], ["Ni", "2a", 0, 0, 0.6655], ["Ni", "2b", 0.5, 0, 0.1089], ["Ni", "2b", 0.5, 0, 0.4416], ["Ni", "2b", 0.5, 0, 0.7749]], "relaxed_in": "r²SCAN", "starting_structure": "a calculated one from the Alexandria database"}, "values": {"anisotropy_constant_MJ_per_m3": 0.0083, "anisotropy_energy_meV_per_magnetic_atom": 0.0005, "hard_axis": "a", "direction_is_clear_of_the_k_point_error": false, "spin_magnetisation_T": 1.0, "orbital_moments_μB": {"spins along c": {"Co": 0.082, "Ni1": 0.053, "Ni2": 0.054, "Ni3": 0.052, "Ni4": 0.045, "Ni5": 0.054}, "spins along b": {"Co": 0.074, "Ni1": 0.052, "Ni2": 0.05, "Ni3": 0.055, "Ni4": 0.043, "Ni5": 0.064}}}, "ground_state": {"method": "r²SCAN", "program": "dft", "energy_above_hull_meV_per_atom": 36, "magnetic_order": "ferromagnetic"}, "notes_on_the_results": {"notes": ["Spin–orbit coupling is added to the collinear state by second variation. In r²SCAN the spin moments within atomic spheres are Co 2.06, Ni1 0.74, Ni2 0.74, Ni3 0.77, Ni4 0.79, Ni5 0.77 μB. The magnetic atoms are taken to be those of Co, Ni1, Ni2, Ni3, Ni4 and Ni5.", "The easiest direction comes out as c. Spins along b cost 0.0005 meV per magnetic atom more, and along a, the hardest, 0.0302. The barrier between the first two is K = 0.008 MJ/m³, to within about 0.081 from the k-points and how they are summed. K is too near its error, so which direction is easier isn't settled.", "In meV per magnetic atom, the energy along b less that along c is made of +0.0114 from spin–orbit coupling in second variation with smearing, −0.0076 from removing the smearing and −0.0033 from the dipolar fields between the atoms (without a sample's shape). Half the change in each element's spin–orbit energy is Co +0.0266, Ni −0.0153. That splits what two elements cause together equally between them, and would add up to the first part if second order were exact. The shares leave out what removing the smearing adds, so they are at best a rough guide to which element causes the anisotropy.", "Orbital moments are means over a site's atoms, projected on orthogonalised (Löwdin) atomic orbitals, in second variation, and positive where parallel to the atom's spin.", "The anisotropy field 2|K|/M would be 0.0208 T and the hardness 0.10, but no field, magnetic hardness or energy product is given as a value, since K's sign isn't settled.", "The dipolar part is summed over the spin density of the run without spin–orbit coupling. It leaves out each atom's field on itself, taking an atom to be all the points that lie nearest to it.", "In its projected form, r²SCAN sees the spin density only along the direction that is being tested, so a tilt of the spins away from that direction has no exchange field.", "The finest k-mesh has 18,225 points. The directions' energies are summed on it by tetrahedra, which have no smearing but converge more slowly with the k-mesh. The density, the spin and orbital moments and the elements' shares have a Gaussian smearing of 0.1 eV. The PAW data and the cutoff, of 561 eV, are the defaults of the DFT code.", "The remaining notes are on the crystal's structure and ground state.", "Another structure of this formula, one from Alexandria in space group P4/mmm, lies 30 meV per atom below the crystal."]}, "run_times": {"this_property": ["r²SCAN single point (6 atoms, 675 k-points, spin-polarised): 35 s on 4 vCPUs (Intel Xeon).", "NumPy and SciPy, dipolar sum over the spin density: 2 s on 4 vCPUs (Intel Xeon).", "r²SCAN single point with force-theorem magnetic anisotropy, continued from the converged state, 2 runs (6 atoms, 675 k-points, spin-polarised): 6.0 min (5,400-point k-mesh for the non-self-consistent bands) and 14 min (18,225-point k-mesh for the non-self-consistent bands) on 4 vCPUs (Intel Xeon).", "Together these used 84 vCPU-minutes."]}}